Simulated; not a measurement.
{"formula": "CePd2GeSi", "space_group": "I4mm", "property": "magnetic ground state among collinear orders", "method": {"name": "r²SCAN", "program": "dft", "known_error": "On compounds of Ce, Yb and the actinides in our tests, it told rightly whether a magnet has a net moment or is an antiferromagnet in 29 of 41, and gave moments to 30 of 43 that have no magnetic order. Its competing phases and elements may have used any of our builds. Put on one zero, their energies agreed within 0.13 meV per atom in nine of ten, but about one magnetic run in fifty ended in another state."}, "notes": ["The moments are spins alone, and a site's is that within a sphere whose radius is about 0.4 of its atom's shortest bond.", "r²SCAN leaves the 4f electron of trivalent Ce at the Fermi level, which can make an insulator a metal. A partly filled 4f shell has several states in r²SCAN, and a calculation can end in one that is up to 0.1 eV per atom above the lowest.", "r²SCAN can give a metal moments that are too large, or that the real one lacks, and can choose the wrong order.", "The moment on Ce is the spin alone, without the orbital moment, which opposes the spin and is usually larger."], "caution": "Some of these results are doubtful; see the notes after them.", "structure": {"cell": {"a": 4.289, "c": 9.989}, "sites": [["Ce", "2a", 0, 0, 0], ["Pd", "4b", 0, 0.5, 0.2449], ["Ge", "2a", 0, 0, 0.3841], ["Si", "2a", 0, 0, 0.6258]], "relaxed_in": "r²SCAN", "starting_structure": "a calculated one from the Materials Project"}, "values": {"magnetic_order": "antiferromagnetic", "kind_of_order_is_decided_in_this_method": true, "net_moment_μB_per_formula_unit": 0.0, "site_moments_μB": {"Ce": [0.9, -0.9]}, "list_of_orders": [{"order": "the ground state's order (spins opposed in half of the Ce–Ce pairs at 4.29 Å and half at 5.84 Å)", "energy_meV_per_magnetic_atom": -6.1}, {"order": "spins opposed in all of the Ce–Ce pairs at 4.29 Å and half at 5.84 Å", "energy_meV_per_magnetic_atom": -5.6}, {"order": "spins opposed in none of the Ce–Ce pairs at 4.29 Å and all at 5.84 Å", "energy_meV_per_magnetic_atom": -4.4}, {"order": "parallel spins", "energy_meV_per_magnetic_atom": 0}]}, "ground_state": {"method": "r²SCAN", "program": "dft", "energy_above_hull_meV_per_atom": 0}, "notes_on_the_results": {"notes": ["By their coarse meshes of k-points, the list's energies can be several meV off.", "Spins are opposed in half of the Ce–Ce pairs at 4.29 Å and in half at 5.84 Å. The spins form alternating (101) layers, 3.9 Å apart.", "This is the lowest state found from five collinear starts. The list's distances and energies, per Ce, are from rougher runs with fewer k-points, on the structure relaxed from parallel spins. With the full k-points, and relaxed only where that promised a gain, this state lies 4.9 meV per Ce below parallel spins. Relaxing this order promised next to no gain, so its structure is the one to which the parallel start relaxed. The list leaves out the state without moments, which lies at +180."]}}